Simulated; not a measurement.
{"formula": "Rb2CO3", "space_group": "P2_1/c", "property": "infrared spectrum", "method": {"name": "r²SCAN, from the harmonic vibrations at Γ and the Born charges", "program": "dft", "known_error": "In our tests of r²SCAN on 200 measured infrared and Raman lines of 41 crystals, half of the frequencies were within 1.6% and nine in ten within 7%, soft ones worst, but no intensity was compared with a measurement."}, "notes": ["By symmetry, the optical modes are 18Ag + 18Bg, seen in Raman spectra alone; and 17Au + 16Bu, seen in infrared spectra alone.", "Only a few kinds of bond are examined in naming a mode's motion, so it may also stretch others.", "The lines are at their harmonic, transverse frequencies. Stability away from Γ wasn't calculated. Intensities are areas, averaged over directions and for a mole of the formula as it's written. A relative one has the largest as 100, and is null where symmetry forbids the line. Brackets give the direction of the field that is absorbed. Only the main shares of the kinetic energy are given.", "The remaining notes are on the crystal's structure and ground state.", "The gap in r²SCAN is typically 20 to 30% too narrow, by our tests."], "caution": "Some of these results are doubtful; see the notes after them.", "structure": {"cell": {"a": 5.866, "b": 10.044, "c": 7.399, "beta": 98.32}, "sites": [["Rb", "4e", 0.2371, 0.2258, 0.474], ["Rb", "4e", 0.2596, 0.5824, 0.3102], ["C", "4e", 0.2521, 0.5823, 0.7401], ["O", "4e", 0.089, 0.6332, 0.8177], ["O", "4e", 0.2379, 0.0397, 0.1826], ["O", "4e", 0.4301, 0.6528, 0.7164]], "relaxed_in": "r²SCAN", "starting_structure": "a measured one from the Crystallography Open Database"}, "values": {"infrared_active_lines": 33, "strongest_line_cm-1": 1400, "its_intensity_km_per_mol": 1334, "total_intensity_km_per_mol": 3098, "highest_polar_longitudinal_frequency_cm-1": 1493, "lines": [{"frequency_cm-1": 49, "symmetry": "Ag", "relative_intensity": null, "raman_active": true, "kinetic_energy": "Rb 74%, O 23%"}, {"frequency_cm-1": 52, "symmetry": "Au (∥ b)", "relative_intensity": 0, "raman_active": false, "kinetic_energy": "Rb 88%"}, {"frequency_cm-1": 53, "symmetry": "Bg", "relative_intensity": null, "raman_active": true, "kinetic_energy": "Rb 78%, O 22%"}, {"frequency_cm-1": 54, "symmetry": "Bu (⊥ b)", "relative_intensity": 0, "raman_active": false, "kinetic_energy": "Rb 70%, O 28%"}, {"frequency_cm-1": 56, "symmetry": "Ag", "relative_intensity": null, "raman_active": true, "kinetic_energy": "Rb 94%"}, {"frequency_cm-1": 65, "symmetry": "Au (∥ b)", "relative_intensity": 0, "raman_active": false, "kinetic_energy": "Rb 85%"}, {"frequency_cm-1": 67, "symmetry": "Bg", "relative_intensity": null, "raman_active": true, "kinetic_energy": "Rb 96%"}, {"frequency_cm-1": 70, "symmetry": "Ag", "relative_intensity": null, "raman_active": true, "kinetic_energy": "Rb 90%"}, {"frequency_cm-1": 73, "symmetry": "Au (∥ b)", "relative_intensity": 0, "raman_active": false, "kinetic_energy": "Rb 78%, O 18%"}, {"frequency_cm-1": 74, "symmetry": "Ag", "relative_intensity": null, "raman_active": true, "kinetic_energy": "Rb 78%, O 18%"}, {"frequency_cm-1": 76, "symmetry": "Bu (⊥ b)", "relative_intensity": 0, "raman_active": false, "kinetic_energy": "Rb 93%"}, {"frequency_cm-1": 76, "symmetry": "Bg", "relative_intensity": null, "raman_active": true, "kinetic_energy": "Rb 75%, O 20%"}, {"frequency_cm-1": 78, "symmetry": "Ag", "relative_intensity": null, "raman_active": true, "kinetic_energy": "Rb 89%"}, {"frequency_cm-1": 84, "symmetry": "Ag", "relative_intensity": null, "raman_active": true, "kinetic_energy": "Rb 67%, O 28%"}, {"frequency_cm-1": 86, "symmetry": "Bg", "relative_intensity": null, "raman_active": true, "kinetic_energy": "Rb 95%"}, {"frequency_cm-1": 95, "symmetry": "Bu (⊥ b)", "relative_intensity": 0, "raman_active": false, "kinetic_energy": "Rb 84%, O 16%"}, {"frequency_cm-1": 95, "symmetry": "Bg", "relative_intensity": null, "raman_active": true, "kinetic_energy": "Rb 84%, O 16%"}, {"frequency_cm-1": 97, "symmetry": "Bu (⊥ b)", "relative_intensity": 1, "raman_active": false, "kinetic_energy": "Rb 63%, O 34%"}, {"frequency_cm-1": 98, "symmetry": "Au (∥ b)", "relative_intensity": 0, "raman_active": false, "kinetic_energy": "Rb 58%, O 39%"}, {"frequency_cm-1": 103, "symmetry": "Au (∥ b)", "relative_intensity": 0, "raman_active": false, "kinetic_energy": "Rb 73%, O 24%"}, {"frequency_cm-1": 107, "symmetry": "Bu (⊥ b)", "relative_intensity": 0, "raman_active": false, "kinetic_energy": "Rb 84%"}, {"frequency_cm-1": 107, "symmetry": "Bg", "relative_intensity": null, "raman_active": true, "kinetic_energy": "Rb 72%, O 25%"}, {"frequency_cm-1": 109, "symmetry": "Ag", "relative_intensity": null, "raman_active": true, "kinetic_energy": "O 60%, Rb 34%"}, {"frequency_cm-1": 117, "symmetry": "Bg", "relative_intensity": null, "raman_active": true, "kinetic_energy": "O 60%, Rb 38%"}, {"frequency_cm-1": 125, "symmetry": "Au (∥ b)", "relative_intensity": 0, "raman_active": false, "kinetic_energy": "Rb 87%"}, {"frequency_cm-1": 131, "symmetry": "Ag", "relative_intensity": null, "raman_active": true, "kinetic_energy": "O 70%, Rb 19%"}, {"frequency_cm-1": 135, "symmetry": "Au (∥ b)", "relative_intensity": 4, "raman_active": false, "kinetic_energy": "O 77%", "motion": "shifts CO₃ groups"}, {"frequency_cm-1": 135, "symmetry": "Bu (⊥ b)", "relative_intensity": 0, "raman_active": false, "kinetic_energy": "O 96%", "motion": "turns CO₃ groups"}, {"frequency_cm-1": 138, "symmetry": "Ag", "relative_intensity": null, "raman_active": true, "kinetic_energy": "O 89%", "motion": "turns CO₃ groups"}, {"frequency_cm-1": 138, "symmetry": "Bu (⊥ b)", "relative_intensity": 4, "raman_active": false, "kinetic_energy": "O 72%, Rb 20%"}, {"frequency_cm-1": 140, "symmetry": "Bg", "relative_intensity": null, "raman_active": true, "kinetic_energy": "O 84%", "motion": "turns CO₃ groups"}, {"frequency_cm-1": 145, "symmetry": "Au (∥ b)", "relative_intensity": 1, "raman_active": false, "kinetic_energy": "O 78%"}, {"frequency_cm-1": 146, "symmetry": "Au (∥ b)", "relative_intensity": 3, "raman_active": false, "kinetic_energy": "O 72%", "motion": "shifts CO₃ groups"}, {"frequency_cm-1": 149, "symmetry": "Bu (⊥ b)", "relative_intensity": 4, "raman_active": false, "kinetic_energy": "O 81%", "motion": "turns CO₃ groups"}, {"frequency_cm-1": 149, "symmetry": "Bg", "relative_intensity": null, "raman_active": true, "kinetic_energy": "O 69%, Rb 19%", "motion": "shifts CO₃ groups"}, {"frequency_cm-1": 153, "symmetry": "Ag", "relative_intensity": null, "raman_active": true, "kinetic_energy": "O 73%, Rb 16%", "motion": "shifts CO₃ groups"}, {"frequency_cm-1": 159, "symmetry": "Bu (⊥ b)", "relative_intensity": 8, "raman_active": false, "kinetic_energy": "O 70%, Rb 20%", "motion": "shifts CO₃ groups"}, {"frequency_cm-1": 160, "symmetry": "Bg", "relative_intensity": null, "raman_active": true, "kinetic_energy": "O 81%"}, {"frequency_cm-1": 162, "symmetry": "Ag", "relative_intensity": null, "raman_active": true, "kinetic_energy": "O 75%, Rb 18%"}, {"frequency_cm-1": 163, "symmetry": "Au (∥ b)", "relative_intensity": 0, "raman_active": false, "kinetic_energy": "O 83%", "motion": "turns CO₃ groups"}, {"frequency_cm-1": 167, "symmetry": "Ag", "relative_intensity": null, "raman_active": true, "kinetic_energy": "O 82%"}, {"frequency_cm-1": 170, "symmetry": "Bg", "relative_intensity": null, "raman_active": true, "kinetic_energy": "O 73%, Rb 17%"}, {"frequency_cm-1": 172, "symmetry": "Au (∥ b)", "relative_intensity": 2, "raman_active": false, "kinetic_energy": "O 93%", "motion": "turns CO₃ groups"}, {"frequency_cm-1": 179, "symmetry": "Bg", "relative_intensity": null, "raman_active": true, "kinetic_energy": "O 80%, C 17%", "motion": "shifts CO₃ groups"}, {"frequency_cm-1": 186, "symmetry": "Bu (⊥ b)", "relative_intensity": 0, "raman_active": false, "kinetic_energy": "O 82%, C 17%", "motion": "shifts CO₃ groups"}, {"frequency_cm-1": 679, "symmetry": "Ag", "relative_intensity": null, "raman_active": true, "kinetic_energy": "O 93%", "motion": "bends CO₃ groups"}, {"frequency_cm-1": 679, "symmetry": "Au (∥ b)", "relative_intensity": 0, "raman_active": false, "kinetic_energy": "O 92%", "motion": "bends CO₃ groups"}, {"frequency_cm-1": 681, "symmetry": "Bg", "relative_intensity": null, "raman_active": true, "kinetic_energy": "O 93%", "motion": "bends CO₃ groups"}, {"frequency_cm-1": 682, "symmetry": "Bu (⊥ b)", "relative_intensity": 0, "raman_active": false, "kinetic_energy": "O 92%", "motion": "bends CO₃ groups"}, {"frequency_cm-1": 687, "symmetry": "Bu (⊥ b)", "relative_intensity": 0, "raman_active": false, "kinetic_energy": "O 92%", "motion": "bends CO₃ groups"}, {"frequency_cm-1": 687, "symmetry": "Au (∥ b)", "relative_intensity": 0, "raman_active": false, "kinetic_energy": "O 92%", "motion": "bends CO₃ groups"}, {"frequency_cm-1": 687, "symmetry": "Ag", "relative_intensity": null, "raman_active": true, "kinetic_energy": "O 92%", "motion": "bends CO₃ groups"}, {"frequency_cm-1": 689, "symmetry": "Bg", "relative_intensity": null, "raman_active": true, "kinetic_energy": "O 93%", "motion": "bends CO₃ groups"}, {"frequency_cm-1": 869, "symmetry": "Au (∥ b)", "relative_intensity": 0, "raman_active": false, "kinetic_energy": "C 81%, O 19%", "motion": "bends CO₃ groups"}, {"frequency_cm-1": 869, "symmetry": "Bu (⊥ b)", "relative_intensity": 2, "raman_active": false, "kinetic_energy": "C 81%, O 19%", "motion": "bends CO₃ groups"}, {"frequency_cm-1": 871, "symmetry": "Ag", "relative_intensity": null, "raman_active": true, "kinetic_energy": "C 80%, O 20%", "motion": "bends CO₃ groups"}, {"frequency_cm-1": 871, "symmetry": "Bg", "relative_intensity": null, "raman_active": true, "kinetic_energy": "C 80%, O 20%", "motion": "bends CO₃ groups"}, {"frequency_cm-1": 1063, "symmetry": "Au (∥ b)", "relative_intensity": 0, "raman_active": false, "kinetic_energy": "O 100%", "motion": "stretches C–O symmetrically"}, {"frequency_cm-1": 1063, "symmetry": "Bg", "relative_intensity": null, "raman_active": true, "kinetic_energy": "O 100%", "motion": "stretches C–O symmetrically"}, {"frequency_cm-1": 1063, "symmetry": "Bu (⊥ b)", "relative_intensity": 0, "raman_active": false, "kinetic_energy": "O 100%", "motion": "stretches C–O symmetrically"}, {"frequency_cm-1": 1063, "symmetry": "Ag", "relative_intensity": null, "raman_active": true, "kinetic_energy": "O 100%", "motion": "stretches C–O symmetrically"}, {"frequency_cm-1": 1388, "symmetry": "Au (∥ b)", "relative_intensity": 80, "raman_active": false, "kinetic_energy": "C 73%, O 27%", "motion": "stretches C–O antisymmetrically"}, {"frequency_cm-1": 1393, "symmetry": "Ag", "relative_intensity": null, "raman_active": true, "kinetic_energy": "C 73%, O 27%", "motion": "stretches C–O antisymmetrically"}, {"frequency_cm-1": 1400, "symmetry": "Bu (⊥ b)", "relative_intensity": 100, "raman_active": false, "kinetic_energy": "C 73%, O 27%", "motion": "stretches C–O antisymmetrically"}, {"frequency_cm-1": 1403, "symmetry": "Bg", "relative_intensity": null, "raman_active": true, "kinetic_energy": "C 73%, O 27%", "motion": "stretches C–O antisymmetrically"}, {"frequency_cm-1": 1407, "symmetry": "Au (∥ b)", "relative_intensity": 9, "raman_active": false, "kinetic_energy": "C 73%, O 27%", "motion": "stretches C–O antisymmetrically"}, {"frequency_cm-1": 1411, "symmetry": "Ag", "relative_intensity": null, "raman_active": true, "kinetic_energy": "C 73%, O 27%", "motion": "stretches C–O antisymmetrically"}, {"frequency_cm-1": 1421, "symmetry": "Bg", "relative_intensity": null, "raman_active": true, "kinetic_energy": "C 73%, O 27%", "motion": "stretches C–O antisymmetrically"}, {"frequency_cm-1": 1465, "symmetry": "Bu (⊥ b)", "relative_intensity": 8, "raman_active": false, "kinetic_energy": "C 71%, O 29%", "motion": "stretches C–O antisymmetrically"}]}, "ground_state": {"method": "r²SCAN", "program": "dft", "energy_above_hull_meV_per_atom": 0, "magnetic_order": "none"}, "notes_on_the_results": {"notes": ["The second strongest line, at 1388 cm⁻¹, is 80% as strong as the strongest, so a small error could make them change places.", "The Born charges, as means over directions and each element's atoms, are 1.24 for Rb, 2.03 for C and −1.50 for O. A line's dipole needn't follow from the mean Born charges, since their principal values run from 0.07 to 3.06 for C and from −2.53 to −0.80 for O."]}, "run_times": {"this_property": ["r²SCAN DFPT Γ-point phonons, permittivity and Born charges with their ground state (24 atoms, 24 k-points, further k-points of its own for the field's response): 47 s on 16 vCPUs (AMD EPYC)."]}}